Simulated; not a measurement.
{"formula": "BaSiB2Se6", "space_group": "P1", "property": "refractive index and optical absorption", "method": {"name": "r²SCAN by independent particles, moved to HSE06's gap, without excitons, local fields, phonons or spin–orbit coupling", "program": "dft", "known_error": "In our tests on 54 crystals with direct gaps over 1.2 eV, it missed the refractive index measured below the gap by 3% on average, while Abbe numbers were about a quarter too high, and absorption near the edge was often only half the measured."}, "notes": ["The onsets share the error of HSE06's gap. In our tests on 150 semiconductors to which it gave 1 to 4 eV, HSE06 missed the measured gap by 0.3 eV on average, and was up to about 1 eV too narrow in ionic ones.", "Coordinates of k are in the reciprocal axes of the conventional cell.", "The remaining notes are on the crystal's structure and ground state.", "The gap in r²SCAN is typically 20 to 30% too narrow, by our tests."], "caution": "Some of these results are doubtful; see the notes after them.", "structure": {"cell": {"a": 6.141, "b": 6.246, "c": 6.328, "alpha": 102.12, "beta": 98.9, "gamma": 100.71}, "sites": [["Ba", "1a", 0, 0, 0], ["Si", "1a", 0.4552, 0.2033, 0.5976], ["B", "1a", 0.1884, 0.609, 0.4348], ["B", "1a", 0.6118, 0.468, 0.195], ["Se", "1a", 0.1268, 0.3177, 0.5481], ["Se", "1a", 0.3087, 0.5653, 0.1497], ["Se", "1a", 0.3971, 0.8675, 0.696], ["Se", "1a", 0.5681, 0.1563, 0.2666], ["Se", "1a", 0.7277, 0.4254, 0.895], ["Se", "1a", 0.8834, 0.7137, 0.3986]], "relaxed_in": "r²SCAN", "starting_structure": "a guess, made by putting other elements into another crystal's structure, and relaxing or resizing it with learned potentials"}, "values": {"refractive_index_at_long_wavelengths": 2.53, "electronic_permittivity": 6.39, "refractive_index_at_589_nm": 2.67, "refractive_index_at_589_nm_by_polarisation": {"at 29° from a": 2.64, "at 35° from b": 2.65, "at 41° from c": 2.73}, "birefringence_at_long_wavelengths": 0.074, "birefringence_at_589_nm": 0.098, "abbe_number": 14, "onset_of_direct_absorption_at_1_per_μm_eV": 3.43, "onset_above_band_gap_eV": 0.31, "onset_of_direct_absorption_at_10_per_μm_eV": 3.65, "direct_absorption_at_589_nm_per_μm": 0, "efficiency_of_an_ideal_solar_cell_0.5_μm_thick_by_direct_absorption_percent": 1.6}, "ground_state": {"method": "r²SCAN", "program": "dft", "energy_above_hull_meV_per_atom": 10, "magnetic_order": "none"}, "notes_on_the_results": {"notes": ["Every transition is moved up by 0.48 eV, which makes the least direct gap 3.26 eV, as in HSE06. The band gap in HSE06 is 3.11 eV, and without phonons nothing is absorbed between the two.", "The transition across r²SCAN's least direct gap, at the zone-boundary point k = (0.5, 0, −0.5), is weak: its Kane energy 2|p|²/m is 0.09 eV, as a mean over polarisations. The first transition at that point whose mean Kane energy is 1 eV or more lies 1.08 eV higher.", "Some polarisation reaches 1 per μm at 3.35 eV, and at 3.50 eV all of them do, a spread of 0.15 eV. The first polarisation lies at 24° from a and the last at 43° from b, 90° apart.", "Up to 10 eV, the mean ε₂, smoothed, has a peak of 11 at 5.8 eV.", "Sunlight (AM1.5G) offers 1.3 mA/cm² above the band gap of 3.11 eV, of which a film 500 nm thick on a mirror, with no reflection at its front, absorbs 0.6 by direct transitions. With only the radiative loss of a perfect absorber with that gap, a film's efficiency would be 1.6%.", "Spin–orbit coupling, which is left out, narrows the band gap by 0.06 eV, and may move the onsets by as much."]}, "run_times": {"this_property": ["HSE06 single point with band energies (10 atoms, 48 k-points, bands at 10 k-points): 44 s on 16 vCPUs (AMD EPYC).", "r²SCAN single point with independent-particle optics, 2 runs (10 atoms, 96 k-points): 39 s (1 k-point for the optics, 25 empty bands) and 9.9 min (48 empty bands) on 4 vCPUs (AMD EPYC).", "Together these used 54 vCPU-minutes."]}}